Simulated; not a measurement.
{"formula": "Ra2CeTaO6", "space_group": "C2/m", "property": "effective masses", "method": {"name": "r²SCAN+U without spin–orbit coupling or phonons, as the bare bands' conductivity masses, averaged over each edge's carriers at 300 K", "program": "The DFT code and BoltzTraP2 26.3.1"}, "notes": ["A carrier's mass is the harmonic mean over directions.", "The distance to the next band is the least at one k-point, among the states within 0.1 eV of the edge.", "A density-of-states mass is that of one band with both spins which would hold as many carriers.", "Spin–orbit coupling on its heavy atoms can change the masses markedly.", "The moments are held in their order, which a real crystal may have lost at 300 K. Another order, even of nearly the same energy, can halve or double a heavy mass.", "Values are capped at 50 mₑ. A heavier mass is only rough, and the interpolation's noise can make it far too light.", "These masses can depend strongly on the U, and with the same U two codes differed by a quarter in one of our tests. Real carriers in such a crystal may hop as small polarons, which are left out.", "Coordinates of k are in the reciprocal axes of the conventional cell.", "The remaining notes are on the crystal's structure and ground state.", "Nearly all the compounds of Ra from which the hull is built are copies of like elements' compounds, so a missing competing phase is likelier than usual.", "In our tests on UO₂, CeO₂ and CeF₃, the gap in r²SCAN+U was about 1 to 3 eV too narrow (against the measured gaps in Chen and Kaltsoyannis, J. Phys. Chem. C 126, 11426, 2022; Lukens et al., Chemical Science, 2023; and Itoh et al., Journal of Luminescence, 2009).", "r²SCAN+U can choose the wrong magnetic order, or give one to a crystal that really has none."], "caution": "Some of these results are doubtful; see the notes after them.", "values": {"electron_mass_mₑ": 0.74, "electron_masses_by_direction_mₑ": {"along b": 0.62, "at 2° from c": 0.63, "at 2° from the normal to the bc plane": 1.1}, "electron_density_of_states_mass_mₑ": 1.3, "effective_density_of_conduction_states_at_300_K_per_cm3": 3.8e+19, "conduction_bottom_at": "zone-boundary point k = (1, 0, 0)", "distance_to_the_next_conduction_band_of_its_spin_eV": 0.01, "distance_to_the_conduction_bottom_of_the_other_spin_eV": 0.09, "hole_mass_mₑ": "over 50", "hole_masses_by_direction_mₑ": {"along b": "over 50", "at 7° from the normal to the bc plane": "over 50", "at 7° from c": "over 50"}, "hole_density_of_states_mass_mₑ": 33, "effective_density_of_valence_states_at_300_K_per_cm3": 4.8e+21, "valence_top_at": "near k = (1, 0.46, −0.5)", "distance_to_the_next_valence_band_of_its_spin_eV": "over 3", "distance_to_the_valence_top_of_the_other_spin_eV": "over 3"}, "structure": {"cell": {"a": 10.668, "b": 6.157, "c": 6.174, "beta": 125.32}, "sites": [["Ra", "4i", 0.2497, 0, 0.7492], ["Ce", "2a", 0, 0, 0], ["Ta", "2d", 0, 0.5, 0.5], ["O", "4i", 0.2709, 0, 0.2422], ["O", "8j", 0.0146, 0.2702, 0.286]], "relaxed_in": "r²SCAN+U (U = 1 eV on Ce)", "starting_structure": "a guess, made by putting other elements into another crystal's structure, with its cell estimated from like compounds, by learned potentials and a fit to DFT's volumes"}, "ground_state": {"method": "r²SCAN+U", "program": "dft", "energy_above_hull_meV_per_atom": 0, "magnetic_order": "ferromagnetic", "kind_of_order_is_decided_in_this_method": false}, "notes_on_the_results": {"notes": ["The valence band comes within 0.02 eV of its top at the zone-boundary point k = (1, 0, 0) too.", "Holes, whose edge lies at a point near k = (1, 0.46, −0.5): 690 mₑ along b, 710 at 7° from the normal to the bc plane and 750 at 7° from c, with a harmonic mean of 710. Their band comes within 0.02 eV of that edge at the zone-boundary point k = (1, 0, 0), where the gap counts as direct. Their density-of-states mass, that of one band with both spins which would hold as many carriers as all their valleys do, is 33.0 mₑ. At the edge's own wavevector, the next band of its spin lies 3.17 eV lower. Among the states within 0.1 eV of the edge, that vertical distance falls to about 3.04 eV. The other spin's edge lies about 3.04 eV lower.", "The gap of these bands, 0.99 eV, is well under HSE06's, 2.49, so their edges may be other states than the real ones, or have other shapes.", "The conduction band may be cerium's 4f, which r²SCAN misplaces.", "The remaining notes are on the crystal's structure and ground state.", "The magnetic order is undecided, since the lowest states are too close to rank with confidence."], "on_the_method": {"known_error": "We have no test on magnets or on bands as narrow as its holes', whose masses depend strongly on the functional and the U, and whose real carriers often hop as small polarons."}}, "run_times": {"this_property": ["r²SCAN+U single point with band energies, 6 runs (10 atoms, 6×6×6 k-mesh, spin-polarised): from 27 s (bands at 263 k-points) to 67 s (bands at 300 k-points) on 16 vCPUs, summing to 3.8 min.", "BoltzTraP2, band interpolation and Boltzmann transport (10 atoms, 7 bands, 611 irreducible k-points): 7 s on 4 vCPUs (AMD EPYC).", "Together these used 61 vCPU-minutes."]}}